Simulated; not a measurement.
{"formula": "Y7Ir2Se2", "space_group": "Imm2", "property": "electric field gradients and quadrupole couplings", "method": {"name": "r²SCAN", "program": "dft", "known_error": "These runs use's own PAW data, which differ from the ground state's."}, "notes": ["The gradients are for atoms at rest. Vzz is the tensor's principal value of largest size. A coupling is the size of eQVzz/h, for the isotope's tabulated quadrupole moment Q (Stone, IAEA, INDC(NDS)-0833, 2021). A site's number counts its element's sites in the structure's order.", "Spin–orbit coupling is left out, which can move the gradients at and beside Ir. In our tests it moved some heavy elements' by next to nothing, and Bi's in Bi₂Se₃ by over half."], "caution": "Some of these results are doubtful; see the notes after them.", "values": {"sites": {"Y1": {"Vzz_1e21_V_per_m2": 5.93, "asymmetry": 0.54}, "Y2": {"Vzz_1e21_V_per_m2": 6.12, "asymmetry": 0.31}, "Y3": {"Vzz_1e21_V_per_m2": 4.24, "asymmetry": 0.33}, "Y4": {"Vzz_1e21_V_per_m2": -1.43, "asymmetry": 0.84}, "Ir": {"Vzz_1e21_V_per_m2": 27.2, "asymmetry": 0.95, "Vzz_axis": "along a", "isotope": "191Ir", "quadrupole_coupling_size_MHz": 536, "highest_NQR_line_MHz": 306}, "Se1": {"Vzz_1e21_V_per_m2": -4.61, "asymmetry": 0.6}, "Se2": {"Vzz_1e21_V_per_m2": 0.86, "asymmetry": 0.45}}}, "structure": {"cell": {"a": 3.923, "b": 15.233, "c": 9.252}, "sites": [["Y", "2a", 0, 0, 0], ["Y", "4d", 0, 0.1235, 0.4068], ["Y", "4d", 0, 0.3162, 0.6195], ["Y", "4d", 0, 0.3605, 0.2548], ["Ir", "4d", 0, 0.2408, 0.9209], ["Se", "2a", 0, 0, 0.6559], ["Se", "2b", 0, 0.5, 0.7515]], "relaxed_in": "r²SCAN", "starting_structure": "a calculated one, made by putting other elements into a structure from the Materials Project or the Crystallography Open Database and relaxing it with the learned potential PET-OMat"}, "ground_state": {"method": "r²SCAN", "program": "dft", "energy_above_hull_meV_per_atom": 13, "magnetic_order": "none"}, "notes_on_the_results": {"notes": ["By Löwdin's projections in the DFT code, Ir's d orbitals hold 8.11 electrons, and dxy + dx²−y² − (dxz + dyz)/2 − dz² is −0.01, with z along the axis of Vzz. These counts move charge from anions to cations, so they compare only between sites with like neighbours, and to about 0.03 electron. A positive imbalance makes Vzz more positive, but uneven p orbitals, which aren't counted, often outweigh it.", "The gradient at Ir is less sure than the known error says.", "At Y1, Y2, Y3, Y4, Se1 and Se2, a coarser mesh of k-points may change the gradient by up to a quarter, or by 0.04 × 10²¹ V/m² where it is small.", "Where the asymmetry is near 1, Vzz's sign and axis say little."]}, "run_times": {"this_property": ["r²SCAN single point with electric field gradients (11 atoms, 864 k-points): 4.5 min on 4 vCPUs (Intel Xeon).", "r²SCAN single point with electric field gradients on a coarser k-mesh as a check (11 atoms, 400 k-points): 2.4 min on 4 vCPUs (Intel Xeon).", "r²SCAN single point (11 atoms, 400 k-points): 26 s on 16 vCPUs (AMD EPYC).", "Together these used 35 vCPU-minutes."]}}